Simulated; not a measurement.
{"formula": "Fe3TiSn2(PO4)6", "space_group": "R3", "property": "lattice thermal conductivity", "of": {"temperature_K": 300}, "method": {"name": "the phonons' Boltzmann equation by relaxation times, with three-phonon and isotope scattering but none by spins, and wave-like tunnelling between branches, on forces from r²SCAN+U", "program": "The DFT code and phono3py 4.13, with our own scripts for the force constants", "known_error": "In our tests near 300 K, some in PBEsol, crystals that were too anharmonic for this method or had imaginary modes came out at 0.3 to 4 times the measured value."}, "notes": ["The crystal is taken as perfectly ordered, and any mixing of its elements on one kind of site, as in a solid solution, would usually lower the conductivity, and greatly if their masses differ widely.", "The forces are those of the antiferromagnetic state that was calculated, at 0 K. Heat that the spins carry is left out, and so is their scattering of phonons. That scattering would lower the lattice's part, above all where the spins are disordered. In our test at 300 K, MnF₂, MnO and MnTe, and NiO and Fe₂O₃ with a U, came out at 0.7 to 1.4 times their measured conductivities, but Cr₂O₃ at 3.4 times.", "An element's sites are numbered in the order in which the structure lists them.", "Wavevectors q are in the reciprocal axes of the conventional cell.", "The values leave out spin–orbit coupling.", "The remaining notes are on the crystal's structure and ground state.", "In our tests on oxides, the gap in r²SCAN with a U missed measured ones by 0.5 eV on average, and was about as often too wide as too narrow.", "r²SCAN+U can choose the wrong magnetic order, or give one to a crystal that really has none."], "caution": "Some of these results are doubtful; see the notes after them.", "values": {"conductivity_W_per_m_K": null}, "structure": {"cell": {"a": 8.529, "c": 22.103}, "sites": [["Fe", "3a", 0, 0, 0], ["Fe", "3a", 0, 0, 0.197], ["Fe", "3a", 0, 0, 0.4968], ["Ti", "3a", 0, 0, 0.7015], ["Sn", "3a", 0, 0, 0.3489], ["Sn", "3a", 0, 0, 0.8607], ["P", "9b", 0.0449, 0.3756, 0.2642], ["P", "9b", 0.04, 0.662, 0.7617], ["O", "9b", -0.0006, 0.1989, 0.5385], ["O", "9b", 0.0524, 0.8351, 0.0404], ["O", "9b", 0.045, 0.8433, 0.7535], ["O", "9b", 0.0052, 0.1769, 0.2659], ["O", "9b", 0.1371, 0.6733, 0.8208], ["O", "9b", 0.1613, 0.4672, 0.3195], ["O", "9b", 0.1789, 0.4699, 0.6013], ["O", "9b", 0.1561, 0.6597, 0.0965]], "relaxed_in": "r²SCAN+U (U = 2.5 eV on Fe and 1.4 eV on Ti)", "starting_structure": "a calculated one from the Materials Project"}, "ground_state": {"method": "r²SCAN+U", "program": "dft", "energy_above_hull_meV_per_atom": 79, "magnetic_order": "antiferromagnetic"}, "notes_on_the_results": {"notes": ["The conductivity isn't settled, since the fitted force constants give imaginary phonons, among them one of 62i cm⁻¹ at q = (0, 0, 3/2) (in the Brillouin zone of R3), with 84% of its kinetic energy on O (17% on O1 and 15% on O2). That may be the fit's error or a real instability.", "With the imaginary modes simply left out, phono3py gives 0.98 W/(m K) at 300 K, as a mean over directions, with principal values from 0.95 to 1.00. That is by relaxation times and tunnelling, and without four-phonon scattering. It may be far off, and counts as no value. In our test in DFT, five real crystals with modes of up to 110i cm⁻¹ came out at 0.3 to 1.9 times their measured conductivities.", "In its harmonic spectrum, by frozen waves, a mode at Γ or on the zone's boundary is too soft, beside the calculation's noise, to be sure of its frequency or that it's real."]}, "run_times": {"this_property": ["Drawing of randomly displaced supercells: 14 s on 4 vCPUs (AMD EPYC).", "r²SCAN+U single point, 52 runs (spin-polarised): from 97 s (216 atoms, 2 k-points) to 28 min (360 atoms, 2 k-points) on 16 vCPUs, summing to 6.7 h.", "PBEsol+U single point, 4 runs (72 atoms, spin-polarised): from 9 s (16 k-points) to 6.1 min (128 k-points) on 16 vCPUs, summing to 7.7 min.", "PBEsol+U search for the lowest filling of the orbitals (72 atoms, 4 k-points, spin-polarised, light settings): 1.7 min on 4 vCPUs (Intel Xeon).", "PBEsol+U relaxation (72 atoms, 25 k-points, spin-polarised, 9 steps): 75 s on 16 vCPUs (Intel Xeon).", "PBEsol+U single point with band energies, 2 runs (72 atoms, 49 k-points, spin-polarised): 69 s (bands at 3 k-points) and 3.6 min (bands at 51 k-points) on 16 vCPUs (Intel Xeon).", "phono3py, harmonic phonons, after a fit of force constants to given forces (36 atoms, 225 q-points): 14 min on 16 vCPUs (AMD EPYC).", "phono3py, phonon Boltzmann transport by relaxation times with three-phonon scattering, after a fit of force constants to given forces (36 atoms, 225 q-points): 17 min on 16 vCPUs (AMD EPYC).", "Together these used 120 vCPU-hours."]}}